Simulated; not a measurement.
{"formula": "MgPdF6", "space_group": "R-3", "property": "point defect", "of": {"defect": "Pd vacancy"}, "method": {"name": "r²SCAN supercell at one k-point, searched from several starting structures in PBEsol, corrected for its size, and set against HSE06's band edges", "program": "VASP 6.6.1, with our DFT code for the band edges and the permittivity, and pydefect 0.10.1 for the correction", "known_error": "This sort of defect wasn't checked systematically, but donors' levels deeper than 0.1 eV were 0.4 eV from measured ones on average, and anion vacancies' 0.6 eV; formation energies were 0.5 eV off for Schottky and Frenkel pairs, nearly all in halides, and a like calculation of neutral oxygen vacancies was 0.8 eV off."}, "notes": ["Charges from +2 to −4 were calculated, in a supercell of 64 atoms whose images lie 9.9 Å apart. There, at one mean-value k-point, away from Γ, VASP relaxed 24 defect structures with PBEsol, and then, with r²SCAN, the best at each charge that the defect held. A relaxation stops, often at its first step in the second functional, once it is predicted to gain under 4 meV more in the first or 8 meV in the second, and that gain is counted. One that runs out of steps may have up to 50 meV left. The size correction (after Kumagai and Oba) uses a static permittivity of 4.8 to 5.5 by axis.", "Each charge's spin was chosen at a k-point that splits degenerate levels, and in PBEsol unless another came close there, so a higher one may be the true one.", "The remaining notes are on the crystal's structure and ground state.", "In our tests on compounds of Rh, Ir, Pd, Pt or Au with oxygen or a halogen, the gap in r²SCAN was typically 30 to 50% narrower than HSE06's, which may itself be too wide."], "caution": "Some of these results are doubtful; see the notes after them.", "values": {"stable_charges": null, "transition_levels": null, "formation_energy_with_fermi_level_at_valence_band_top_eV": null, "formation_energy_with_fermi_level_in_mid_gap_eV": null}, "structure": {"cell": {"a": 4.953, "c": 13.546}, "sites": [["Mg", "3a", 0, 0, 0], ["Pd", "3b", 0, 0, 0.5], ["F", "18f", 0.009, 0.3634, 0.2488]], "relaxed_in": "r²SCAN", "starting_structure": "a measured one from the Crystallography Open Database"}, "ground_state": {"method": "r²SCAN", "program": "our DFT code", "energy_above_hull_meV_per_atom": 0, "magnetic_order": "none"}, "notes_on_the_results": {"notes": ["The band edges are HSE06's, by our DFT code, 4.2 eV apart. Aligned by the mean electrostatic potential, HSE06's valence-band top lies 1.29 eV below r²SCAN's, and its conduction-band bottom 0.54 eV above r²SCAN's, whose gap is 2.38 eV with the supercell's settings. Unless it is said below, a deep level stays put while those edges move, so its depth changes by that edge's shift.", "The defect's levels aren't settled, since at a charge of −2 and −4 a run didn't finish or didn't settle.", "The study goes on without counting those runs of the defect, so none of the numbers below is settled. That leaves no calculated state at a charge of −4, though one there may be stable. It may lie far lower, so any formation energy below may be far too high, and any charge beyond those that were calculated is a guess. As the Fermi level rises through the gap, the defect's charge goes from 0 to −1. (0/−1) lies 2.24 eV above the valence-band top and 1.98 eV below the conduction-band bottom.", "At a charge of −1, with one unpaired electron and 97% of the atoms' spin on six F, its 6 nearest F (at first 1.91 Å away) move by up to 0.2 Å outwards and 0.2 Å inwards. At a charge of 0, with four unpaired electrons and 98% of the atoms' spin on six F, its 6 nearest F (at first 1.91 Å away) move by up to 0.1 Å outwards and 0.5 Å inwards.", "Formation energy, not settled: 7.65 eV with the Fermi level in mid-gap (7.65 eV at the valence-band top and 5.67 eV at the conduction-band bottom), under the conditions of growth that favour the defect most, with a chemical potential, counted from the element at 0 K, of −3.00 eV for Pd, in equilibrium with F₂ gas at 1000 K and 1 bar and solid MgF₂ from the Materials Project. Under the conditions that favour it least, it costs 1.36 eV more.", "At a charge of 0, −2 and −4 at least one starting structure didn't settle, or rearranged the whole cell, and is left out. At a charge of −2 or above, the vacancy's holes can bond the anions around it in many ways. So further starting structures brought those anions together, or moved one towards the empty site. The most promising new structures, if any, were also relaxed in r²SCAN, and count where it finds them clearly lower. A still lower one isn't ruled out. The spin isn't settled, since with three unpaired electrons the charge of −1 lies only about 0.01 eV higher than with one."]}, "run_times": {"this_property": ["Our DFT code, r²SCAN single point (8 atoms, 100 k-points): 6 s on 4 vCPUs (AMD EPYC).", "Our DFT code, HSE06 single point with band energies (8 atoms, 100 k-points, bands at 1 k-point): 28 s on 16 vCPUs (AMD EPYC).", "Our DFT code, r²SCAN single point with band energies (8 atoms, 6×6×6 k-mesh, bands at 4 k-points): 6 s on 4 vCPUs (AMD EPYC).", "Our DFT code, r²SCAN DFPT Γ-point phonons, permittivity and Born charges with their ground state (8 atoms, 196 k-points, further k-points of its own for the field's response): 15 s on 16 vCPUs (AMD EPYC).", "pydefect, finite-size charge corrections, 16 runs: 2 to 3 s each on 4 vCPUs, summing to 33 s.", "Its runs, timed or not, include those on the perfect crystal, and any on an element, but not those behind its hull of competing phases."]}}